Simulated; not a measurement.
{"formula": "K2BiSbS4", "space_group": "P2/m", "property": "orbital make-up of the electronic states", "method": {"name": "r²SCAN+rVV10, with Löwdin's projections of the states", "program": "our DFT code", "known_error": "In our tests on 61 crystals, our DFT code and VASP agreed within 0.05 eV on a centre and 1 point on a share nine times in ten, but another choice of orbitals often changes a share by 10 to 60% of itself, and typically moves a centre by 0.1 eV, or by 0.3 for an early metal's d and 0.7 for a metal's p."}, "notes": ["Our DFT code projects the states on free atoms' orbitals, made orthogonal by Löwdin's method, and our own script averages over energy, so counts and shares are approximate.", "A shell's centre is the mean energy of the middle 80% of its filled states, over all its element's atoms, and its marks are the means around their 10% and 90% points. Its count includes its share of the bonds, so a formally empty shell has one too.", "Energies are from the valence-band top, and states are counted down to −17 eV. A shell may have gaps between its marks, so its centre is a mean and needn't be a level. Weight in a distant band can pull a mark far out, and the centre too.", "The shares of the highest filled and the lowest empty state are means over any states that are degenerate with them. Those within 0.3 eV can differ, since a flatter band nearby can outweigh that state.", "The rest of the states lies in shells that aren't named, such as most elements' outer s, or in no orbital, as between the atoms. Most metals' empty p shells aren't projected on, so their neighbours' counts and shares take in part of that weight.", "These states are calculated without spin–orbit coupling, which would split Bi 6p and Sb 5p.", "The remaining notes are on the crystal's structure and ground state.", "Without spin–orbit coupling, the gap in r²SCAN+rVV10 of a compound of Pb, Bi or Po can be far wider than the real one, as it is in PbTe and Bi₂Te₃.", "With spin–orbit coupling a gap in r²SCAN+rVV10 is usually too narrow, so it needn't be nearer the real one than the gap without."], "structure": {"cell": {"a": 7.036, "b": 4.063, "c": 7.709, "beta": 107.74}, "sites": [["K", "1a", 0, 0, 0], ["K", "1e", 0.5, 0.5, 0], ["Bi", "1f", 0, 0.5, 0.5], ["Sb", "1g", 0.5, 0, 0.5], ["S", "2m", 0.2429, 0, 0.7129], ["S", "2n", 0.2683, 0.5, 0.2897]], "relaxed_in": "r²SCAN+rVV10", "starting_structure": "a calculated one from the Alexandria database"}, "values": {"filled_shells": {"K 3p": {"electrons_per_atom": 6.0, "centre_eV": -13.45, "lower_mark_eV": -13.7, "upper_mark_eV": -13.0}, "Bi 6s": {"electrons_per_atom": 2.0, "centre_eV": -9.84, "lower_mark_eV": -13.4, "upper_mark_eV": -2.4}, "Bi 6p": {"electrons_per_atom": 2.1, "centre_eV": null, "lower_mark_eV": null, "upper_mark_eV": -2.4}, "Sb 5s": {"electrons_per_atom": 2.0, "centre_eV": -7.61, "lower_mark_eV": -12.2, "upper_mark_eV": -0.2}, "Sb 5p": {"electrons_per_atom": 2.2, "centre_eV": null, "lower_mark_eV": null, "upper_mark_eV": -2.5}, "S 3p": {"electrons_per_atom": 4.9, "centre_eV": -2.17, "lower_mark_eV": -4.6, "upper_mark_eV": -0.6}}, "shares_within_0.3_eV_of_the_valence_band_top_percent": {"S 3p": 76, "Sb 5s": 19, "the rest": 4}, "shares_within_0.3_eV_of_the_conduction_band_bottom_percent": {"Sb 5p": 37, "Bi 6p": 31, "S 3p": 9, "the rest": 24}, "shares_of_the_highest_filled_state_percent": {"S 3p": 77, "Sb 5s": 20, "the rest": 3}, "shares_of_the_lowest_empty_state_percent": {"Sb 5p": 37, "Bi 6p": 31, "S 3p": 2, "the rest": 30}}, "ground_state": {"method": "r²SCAN+rVV10", "program": "our DFT code", "energy_above_hull_meV_per_atom": 33, "magnetic_order": "none"}, "notes_on_the_results": {"notes": ["Part of Bi 6p lies far down, among the s bands, which pull its lower mark down to −12.1 eV, and can pull its centre too, which comes out at −4.32 eV, so neither is given as a value.", "Part of Sb 5p lies far down, among the s bands, which pull its lower mark down to −11.7 eV, and can pull its centre too, which comes out at −4.35 eV, so neither is given as a value.", "The highest energy at which K 3p holds most of the states is −13.04 eV, with no empty range between that and the next filled states."]}, "run_times": {"this_property": ["Our DFT code, r²SCAN+rVV10 single point with density of states (8 atoms, 96 k-points, 1,008-point k-mesh for the density of states): 18 s on 16 vCPUs (Intel Xeon)."]}}